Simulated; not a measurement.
{"formula": "Tl2TiI4Cl2", "space_group": "C2/m", "property": "Bader charges", "method": {"name": "r²SCAN+rVV10, with Bader's analysis of the density", "program": "our DFT code", "known_error": "In our tests on over 100 crystals, our DFT code's and VASP's mean charges of an element differed by 0.01 e in the median, and by about 0.3 e at most, in perchlorates, where our DFT code's match a calculation with all the electrons."}, "notes": ["A Bader charge is not an oxidation state: in a salt it's usually smaller, and in an alloy it also counts how the atoms share the space.", "Our own script averages the atoms' charges, and gives any maximum of the density on a bond between two like atoms of a non-metal or metalloid to those atoms.", "The values leave out spin–orbit coupling."], "caution": "The crystal's structure or ground state is in some doubt; see the notes after the results.", "structure": {"cell": {"a": 12.33, "b": 7.927, "c": 6.187, "beta": 98.03}, "sites": [["Tl", "4i", 0.3497, 0, 0.1865], ["Ti", "2a", 0, 0, 0], ["I", "8j", 0.1111, 0.2483, 0.2612], ["Cl", "4i", 0.1366, 0, 0.7871]], "relaxed_in": "r²SCAN+rVV10", "starting_structure": "a calculated one from the Alexandria database"}, "values": {"mean_charges_e": {"Tl": 0.67, "Ti": 1.87, "I": -0.49, "Cl": -0.62}, "mean_basin_volumes_Å3": {"Tl": 32.0, "Ti": 9.6, "I": 42.2, "Cl": 28.4}}, "ground_state": {"method": "r²SCAN+rVV10", "program": "our DFT code", "energy_above_hull_meV_per_atom": 16, "magnetic_order": "none"}, "notes_on_the_results": {"notes": ["The remaining notes are on the crystal's structure and ground state.", "At its size, the gap in r²SCAN+rVV10 is typically 20 to 40% too narrow, by our tests, and can be under half the real one."]}, "run_times": {"this_property": ["Our DFT code, r²SCAN+rVV10 single point with Bader charges (9 atoms, 126 k-points): 38 s on 4 vCPUs (Intel Xeon)."]}}